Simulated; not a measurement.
{"formula": "ScMgIrPt", "space_group": "F-43m", "property": "optical response and colour of a metal", "method": {"name": "r²SCAN", "program": "dft", "known_error": "In our tests on 21 metals, its reflectance near 633 nm missed the measured one by 4 percentage points in the median, but by 19 to 28 in copper, TiN and AuAl₂, and in an earlier test by 38 in VN."}, "notes": ["The spectrum is that of independent particles, without local fields or spin–orbit coupling. The free electrons' damping isn't calculated, but taken as 0.1 eV. The transitions between bands are smeared by 0.1 eV, and their lifetimes, which would smooth peaks and dips, are left out.", "A reflectance is a flat surface's at normal incidence, and the colour is that of its mirror reflection in daylight. They and ε are means over polarisations. The film is free-standing and has that mean ε, and the sunlight is AM1.5G. The sphere is far smaller than the wavelength, and a value for a range is a mean over photon energy.", "The lowest plasmon is taken as the first energy at which ε₁ rises through zero with an ε₂ under 2, or under 5 if that zero is sharp. The strongest peak of energy loss can lie far higher. Over 8 eV ε₁ often grazes zero, so the plasmon can be many eV wide, and another zero could have counted. Its energy hasn't been tested against measurement."], "structure": {"cell": {"a": 6.353}, "sites": [["Sc", "4a", 0, 0, 0], ["Mg", "4b", 0.5, 0.5, 0.5], ["Ir", "4c", 0.25, 0.25, 0.25], ["Pt", "4d", 0.75, 0.75, 0.75]], "relaxed_in": "r²SCAN", "starting_structure": "a calculated one from the Alexandria database"}, "values": {"unscreened_plasma_energy_of_free_electrons_eV": 4.06, "lowest_plasmon_eV": 12.07, "interband_onset_eV": null, "reflectance_percent": {"450 nm": 46, "550 nm": 60, "633 nm": 67, "650 nm": 69}, "permittivity_at_633_nm": {"ε1": -10, "ε2": 11}, "interband_ε2": {"0.5 eV": 140, "0.75 eV": 86, "1 eV": 47, "1.25 eV": 28, "1.5 eV": 17, "2 eV": 11, "3 eV": 6.3, "5 eV": 12}, "plasmonic_quality_−ε1/ε2_at_633_nm": 0.89, "colour_CIELAB": {"L*": 82, "a*": 0, "b*": 13, "C*": 13}, "sunlight_absorbed_by_an_opaque_piece_percent": 31, "daylight_through_a_10_nm_film_percent": 37, "absorption_of_a_small_sphere_in_water_um2_per_um3": {"400 to 700 nm": 28, "700 to 1350 nm": 3.3}, "mean_interband_ε2_from_800_to_2500_nm": 58}, "ground_state": {"method": "r²SCAN", "program": "dft", "energy_above_hull_meV_per_atom": 59, "magnetic_order": "none"}, "notes_on_the_results": {"notes": ["The mean ε₁ first rises through zero at 3.04 eV, but with an ε₂ of 6.3 that is too damped to count as a plasmon. The lowest zero that is sharp, or has little loss, is the plasmon at 12.07 eV.", "Up to 8 eV, the mean ε₂ of the transitions between bands has a local peak of 13 at 5.1 eV. It is already over 1 at 0.3 eV, the lowest energy that is looked at, so no onset is given. A clear window, in which it stays under 1 just above the plasmon, is looked for only where the plasmon lies under 5 eV.", "Between 0.5 and 5 eV, a small sphere of it in water absorbs with its most prominent peak at 2.88 eV, where its cross-section for each volume is 43 μm² per μm³ and ε is −1.6 + 6.6i. The sphere's plasmon needs ε₁ near −3.5 and a small ε₂.", "The remaining notes are on the crystal's structure and ground state.", "Spin–orbit coupling takes the ground state's density of states at the Fermi level from 0.26 to 0.19 per eV per atom."]}, "run_times": {"this_property": ["r²SCAN single point with independent-particle optics (4 atoms, 1,024 k-points, 64 bands, k·p interpolation between the k-points): 45 s on 4 vCPUs (Intel Xeon)."]}}